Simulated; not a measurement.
{"series": "dissociative adsorption, as the crystal changes (reaction: Ga(CH₃)₃(g) → Ga(CH₃)₂* + CH₃*; face: (001)-2×4 with mixed dimers; cover of the other sites: none; site: the two atoms of one dimer)", "what_changes": "the crystal", "about": "These values are gathered from the members' own records, and the series may have further members that aren't given here. A pair of members is compared in the methods that have both. The methods disagree on it if two put it in opposite orders, each by more than any stated margin, and it's otherwise too close to tell if one is within that margin. Signs are counted likewise. A percentage is null where the mean size is within the margin. Agreement between methods doesn't show that they're right.", "quantities": [{"quantity": "the adsorption energy, in eV", "methods_and_checks": ["Plane-wave PAW DFT on slabs in the DFT code, with no zero-point terms. A learned potential proposed the structures, r²SCAN+rVV10 converged them, and any other method is a single point on those. This sort of step missed our check against measurements. Against 3 measured activation energies of hydrides' and HCl's sticking on Si(001) and Ge(001), with zero-point terms added and the lowest of our mechanisms for each, r²SCAN+rVV10 was off by 0.33 eV on average (98% of their mean size), and too low in each. On the same structures the error was 0.26 eV (77%) in HSE06-D3(BJ), 0.21 eV (62%) in rev-vdW-DF2, 0.19 eV (57%) in RPBE. An apparent activation energy of sticking is only a rough measure of the saddle's energy from the gas. RPBE has no dispersion term, so can put a state that dispersion binds, as it does a large adsorbed molecule, far too high. The methods' agreement is therefore also counted without it."], "members": [{"member": "GaP, at the two atoms of one dimer (bare Ga and bare P)", "r²SCAN+rVV10": -0.86, "HSE06-D3(BJ)": -0.98, "rev-vdW-DF2": -0.73, "RPBE": -0.15, "ωB97M-V": -0.81}, {"member": "InP, at the two atoms of one dimer (bare In and bare P)", "r²SCAN+rVV10": -0.86, "HSE06-D3(BJ)": -1.01, "rev-vdW-DF2": -0.71, "RPBE": -0.09, "ωB97M-V": -0.85}], "agreement": {"margin": 0.03, "all methods but RPBE": {"on_each_member's_sign": {"agree": 2, "disagree": 0}, "on_each_pair's_order": {"agree": 0, "disagree": 0, "too_close_to_tell": 1}}, "all methods": {"on_each_member's_sign": {"agree": 2, "disagree": 0}, "on_each_pair's_order": {"agree": 0, "disagree": 1}}, "HSE06-D3(BJ) against r²SCAN+rVV10": {"on_each_member's_sign": {"agree": 2, "disagree": 0}, "on_each_pair's_order": {"agree": 0, "disagree": 0, "too_close_to_tell": 1}, "mean_difference": -0.135, "mean_absolute_difference_as_percent_of_the_mean_size": 15.7, "mean_absolute_difference_in_changes_between_members_as_percent_of_their_mean_size": null}, "rev-vdW-DF2 against r²SCAN+rVV10": {"on_each_member's_sign": {"agree": 2, "disagree": 0}, "on_each_pair's_order": {"agree": 0, "disagree": 0, "too_close_to_tell": 1}, "mean_difference": 0.14, "mean_absolute_difference_as_percent_of_the_mean_size": 16.3, "mean_absolute_difference_in_changes_between_members_as_percent_of_their_mean_size": null}, "ωB97M-V against r²SCAN+rVV10": {"on_each_member's_sign": {"agree": 2, "disagree": 0}, "on_each_pair's_order": {"agree": 0, "disagree": 0, "too_close_to_tell": 1}, "mean_difference": 0.03, "mean_absolute_difference_as_percent_of_the_mean_size": 3.5, "mean_absolute_difference_in_changes_between_members_as_percent_of_their_mean_size": null}, "RPBE against r²SCAN+rVV10": {"on_each_member's_sign": {"agree": 2, "disagree": 0}, "on_each_pair's_order": {"agree": 0, "disagree": 0, "too_close_to_tell": 1}, "mean_difference": 0.74, "mean_absolute_difference_as_percent_of_the_mean_size": 86.0, "mean_absolute_difference_in_changes_between_members_as_percent_of_their_mean_size": null}}}, {"quantity": "the reaction energy, in eV", "methods_and_checks": ["Plane-wave PAW DFT on slabs in the DFT code, with no zero-point terms. A learned potential proposed the structures, r²SCAN+rVV10 converged them, and any other method is a single point on those. This sort of step missed our check against measurements. Against 3 measured activation energies of hydrides' and HCl's sticking on Si(001) and Ge(001), with zero-point terms added and the lowest of our mechanisms for each, r²SCAN+rVV10 was off by 0.33 eV on average (98% of their mean size), and too low in each. On the same structures the error was 0.26 eV (77%) in HSE06-D3(BJ), 0.21 eV (62%) in rev-vdW-DF2, 0.19 eV (57%) in RPBE. An apparent activation energy of sticking is only a rough measure of the saddle's energy from the gas. RPBE has no dispersion term, so can put a state that dispersion binds, as it does a large adsorbed molecule, far too high. The methods' agreement is therefore also counted without it."], "members": [{"member": "GaP, at the two atoms of one dimer (bare Ga and bare P)", "r²SCAN+rVV10": -1.4, "HSE06-D3(BJ)": -1.5, "rev-vdW-DF2": -1.2, "RPBE": -0.68, "ωB97M-V": -1.37}, {"member": "InP, at the two atoms of one dimer (bare In and bare P)", "r²SCAN+rVV10": -1.16, "HSE06-D3(BJ)": -1.32, "rev-vdW-DF2": -1.0, "RPBE": -0.5, "ωB97M-V": -1.18}], "agreement": {"margin": 0.03, "all methods but RPBE": {"on_each_member's_sign": {"agree": 2, "disagree": 0}, "on_each_pair's_order": {"agree": 1, "disagree": 0}}, "all methods": {"on_each_member's_sign": {"agree": 2, "disagree": 0}, "on_each_pair's_order": {"agree": 1, "disagree": 0}}, "HSE06-D3(BJ) against r²SCAN+rVV10": {"on_each_member's_sign": {"agree": 2, "disagree": 0}, "on_each_pair's_order": {"agree": 1, "disagree": 0}, "mean_difference": -0.13, "mean_absolute_difference_as_percent_of_the_mean_size": 10.2, "mean_absolute_difference_in_changes_between_members_as_percent_of_their_mean_size": 25.0}, "rev-vdW-DF2 against r²SCAN+rVV10": {"on_each_member's_sign": {"agree": 2, "disagree": 0}, "on_each_pair's_order": {"agree": 1, "disagree": 0}, "mean_difference": 0.18, "mean_absolute_difference_as_percent_of_the_mean_size": 14.1, "mean_absolute_difference_in_changes_between_members_as_percent_of_their_mean_size": 16.7}, "ωB97M-V against r²SCAN+rVV10": {"on_each_member's_sign": {"agree": 2, "disagree": 0}, "on_each_pair's_order": {"agree": 1, "disagree": 0}, "mean_difference": 0.005, "mean_absolute_difference_as_percent_of_the_mean_size": 2.0, "mean_absolute_difference_in_changes_between_members_as_percent_of_their_mean_size": 20.8}, "RPBE against r²SCAN+rVV10": {"on_each_member's_sign": {"agree": 2, "disagree": 0}, "on_each_pair's_order": {"agree": 1, "disagree": 0}, "mean_difference": 0.69, "mean_absolute_difference_as_percent_of_the_mean_size": 53.9, "mean_absolute_difference_in_changes_between_members_as_percent_of_their_mean_size": 25.0}}}]}